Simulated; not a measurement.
{"formula": "LaMnO3", "space_group": "Pm-3m", "property": "band gap", "method": {"name": "HSE06, without phonons or spin–orbit coupling", "program": "dft", "known_error": "In our tests HSE06 and r²SCAN disagreed on which magnets are half-metals, as on Co₂MnSi and Co₂FeSi, and we have no test of one spin's gap against measurement."}, "notes": ["HSE06 exaggerates a metal's splitting of the spins, and can make a half-metal of one that really has no such gap, or no moments.", "The calculation keeps the crystal's symmetry, so it could miss a gap that needs orbitals or charges to order, or atoms to pair.", "The remaining notes are on the crystal's structure and ground state.", "r²SCAN+U can choose the wrong magnetic order, or give one to a crystal that really has none."], "caution": "The crystal's structure or ground state is in some doubt; see the notes after the results.", "values": {"band_gap_eV": 0.0, "gap_of_one_spin_eV": 4.64, "sizes_of_the_largest_moments_within_atomic_spheres_μB": {"Mn": 3.45}}, "measured": ["Measured on LaMnO3 (Pnma): band gap 1.1 eV (approximate, p-type).", "Measured on LaMnO3 (Jahn-Teller distorted perovskite, Pnma): band gap 1.5 eV (single crystal, reflectance with Kramers-Kronig analysis).", "Measured on LaMnO3 (orthorhombic perovskite, Pnma): optical gap 1.1 eV (approximate).", "Measured on LaMnO3 (perovskite, Pnma): ordered moment 3.9 μB (for Mn).", "Measured on LaMnO3 (orthorhombic, Pnma): ordered moment 3.7 μB (for Mn, 4.2 K)."], "structure": {"cell": {"a": 3.907}, "sites": [["La", "1a", 0, 0, 0], ["Mn", "1b", 0.5, 0.5, 0.5], ["O", "3c", 0, 0.5, 0.5]], "relaxed_in": "r²SCAN+U (U = 1.7 eV on Mn)", "starting_structure": "a calculated one from the Alexandria database"}, "ground_state": {"method": "r²SCAN+U", "program": "dft", "energy_above_hull_meV_per_atom": 50, "band_gap_eV": 0.0, "magnetic_order": "ferromagnetic", "kind_of_order_is_decided_in_this_method": false}, "notes_on_the_results": {"notes": ["It is a half-metal in HSE06: the minority spin has a gap of 4.64 eV, with the Fermi level about 3.6 eV above the gap's lower edge.", "In r²SCAN+U it is a half-metal too.", "The remaining notes are on the crystal's structure and ground state.", "The crystal lies 50 meV per atom above another structure of this formula, a measured one (COD 1006141) in space group Pnma.", "The Mn ions lie on a symmetry axis and, by a rough count from the net moment, may have their d level partly filled, and no run started from a Jahn–Teller distortion that alternates from ion to ion. So r²SCAN+U could have missed a gap that needs such a distortion, or an order of the orbitals or charges.", "The crystal comes out as a metal with its U, which suits insulators: a U favours moments, and an order of charges or orbitals that would open a gap can be missed."]}, "run_times": {"this_property": ["HSE06 single point with band energies, 2 runs (5 atoms, 256 k-points, bands at 3 k-points, spin-polarised): 8 to 29 s each on 16 vCPUs.", "PBEsol+U single point, 6 runs (5 atoms, 54 k-points, spin-polarised): 6 to 7 s each on 4 vCPUs (Intel Xeon), summing to 39 s.", "PBEsol+U search for the lowest filling of the orbitals (5 atoms, 54 k-points, spin-polarised, light settings): 3 s on 4 vCPUs (Intel Xeon).", "Together these used 13 vCPU-minutes."]}}